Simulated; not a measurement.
{"formula": "RhIrZnSn", "space_group": "F-43m", "property": "relaxed structure and formation energy", "method": {"name": "r²SCAN", "program": "our DFT code", "known_error": "On alloys and other crystals with few anions or none in our tests, it missed measured formation enthalpies by 0.05 eV per atom and volumes by 1.5% on average. Its competing phases and elements may have used any of our builds. Put on one zero, their energies agreed within 0.13 meV per atom in nine of ten, but about one magnetic run in fifty ended in another state."}, "notes": ["A learned potential took the relaxation's first steps, and DFT finished it. No distortion of lower symmetry was looked for, except any that an order of spins or orbitals brings, so the crystal may be unstable against one.", "The values with spin–orbit coupling rest on a further run, with no atom moved. All the others leave it out. In our tests on six compounds, our DFT code and VASP differed by 0.01 eV per atom on average in the coupling's effect on the formation energy.", "The hull is built from a list of measured and predicted phases of these elements, in the same method. Most of those were relaxed by a learned potential and then loosely by DFT, which in a few left the potential's cell as it was.", "In our tests the cohesive energies of 22 transition metals missed by 0.4 eV per atom on average, and a compound carries its elements' errors in proportion.", "The states at the Fermi level are averaged over about 0.1 eV.", "The formation energy is relative to fcc Rh, fcc Ir, hcp Zn and grey Sn.", "Our list of phases has no other structure of this formula, so none was compared.", "r²SCAN puts grey tin, the reference for Sn, about 0.1 eV per atom too far below white tin, the metal (against the real difference in Mehl et al., arXiv:2010.07168). So a metal's formation energy can be about 0.1 eV too high for each Sn atom, as our fit to measured intermetallics also finds, with a wide scatter. That changes its energy above the hull only where elemental Sn is a competing phase."], "caution": "Some of these results are doubtful; see the notes after them.", "structure": {"cell": {"a": 6.229}, "sites": [["Rh", "4a", 0, 0, 0], ["Ir", "4b", 0.5, 0.5, 0.5], ["Zn", "4c", 0.25, 0.25, 0.25], ["Sn", "4d", 0.75, 0.75, 0.75]], "relaxed_in": "r²SCAN", "before_relaxation": {"source": "a calculated one from the Alexandria database", "space_group": "F-43m", "cell": {"a": 6.292}, "sites": [["Rh", "4a", 0, 0, 0], ["Ir", "4b", 0.5, 0.5, 0.5], ["Zn", "4c", 0.25, 0.25, 0.25], ["Sn", "4d", 0.75, 0.75, 0.75]]}}, "values": {"formation_energy_eV_per_atom": -0.35, "energy_above_hull_meV_per_atom": 46, "cohesive_energy_eV_per_atom": 4.67, "band_gap_eV": 0.0, "states_at_fermi_level_per_eV_per_atom": 0.52, "unenhanced_sommerfeld_coefficient_mJ_per_K2_per_mol_of_atoms": 1.22, "density_g_per_cm3": 13.17, "volume_Å3_per_atom": 15.1, "magnetic_order": "none", "formation_energy_with_spin_orbit_eV_per_atom": -0.334, "band_gap_with_spin_orbit_eV": 0.0, "states_at_fermi_level_with_spin_orbit_per_eV_per_atom": 0.5, "dimensions_of_bonding": 3, "is_polar": false, "nearest_neighbours_Å": {"Ir–Zn": 2.7, "Rh–Sn": 2.7, "Rh–Zn": 2.7}, "neighbours": {"Rh": "4 Zn at 2.70 Å, 4 Sn at 2.70 Å and 6 Ir at 3.11 Å", "Ir": "4 Zn at 2.70 Å, 4 Sn at 2.70 Å and 6 Rh at 3.11 Å", "Zn": "4 Rh at 2.70 Å, 4 Ir at 2.70 Å and 6 Sn at 3.11 Å", "Sn": "4 Rh at 2.70 Å, 4 Ir at 2.70 Å and 6 Zn at 3.11 Å"}, "lowest_mixture_of_other_formulas": [{"formula": "Rh3Zn2Sn", "space_group": "P-3m1", "share_of_atoms": 0.5, "formation_energy_eV_per_atom": -0.543, "structure_is_by_analogy": true}, {"formula": "IrSn", "space_group": "P6_3/mmc", "share_of_atoms": 0.333, "formation_energy_eV_per_atom": -0.253, "structure_is_from": "the Materials Project"}, {"formula": "IrZn", "space_group": "C2/m", "share_of_atoms": 0.167, "formation_energy_eV_per_atom": -0.24, "structure_is_from": "OQMD"}], "energy_above_that_mixture_meV_per_atom": 46}, "notes_on_the_results": {"notes": ["In a separate calculation of its elastic constants at 0 K, a strain lowered the structure's energy, so it came out mechanically unstable. These values are for it undistorted.", "No lower state came from starting with parallel or opposed spins."]}, "run_times": {"relaxation_and_ground_state": ["The learned potential PET-MAD, first guess at the structure, which DFT may not use (4 atoms): 12 s on 4 vCPUs (AMD EPYC).", "Our DFT code, r²SCAN single point, 7 runs: from 5 s (4 atoms, 8×8×8 k-mesh, spin-polarised, light settings) to 16 s (8 atoms, 256 k-points, spin-polarised, light settings) on 4 vCPUs (AMD EPYC), summing to 67 s.", "Our DFT code, r²SCAN relaxation, 2 runs (4 atoms): 6 s (9×9×9 k-mesh, 5 steps) and 17 s (15×15×15 k-mesh, 4 steps) on 4 vCPUs (AMD EPYC).", "Our DFT code, r²SCAN single point with band energies (4 atoms, 9×9×9 k-mesh, bands at 132 k-points): 5 s on 4 vCPUs (AMD EPYC).", "Our DFT code, r²SCAN single point with density of states (4 atoms, 13×13×13 k-mesh): 11 s on 4 vCPUs (AMD EPYC).", "Our DFT code, r²SCAN+SOC single point with density of states (4 atoms, 13×13×13 k-mesh): 11 s on 16 vCPUs (AMD EPYC).", "Together these used 11 vCPU-minutes."]}}